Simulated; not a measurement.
{"material": "Ti₂Ga on InP(001)", "family": "metallic compounds on III–V and II–VI semiconductors", "design": {"semiconductor": "InP", "face": "(001)", "contact": "Ti2Ga"}, "name": "Ti₂Ga on InP(001)", "semiconductor": "InP", "semiconductor_face": "(001)", "contact": "Ti2Ga", "contact_structure": "relaxed from COD 1522382", "contact_space_group": "P6_3/mmc", "spin": "none, so any magnetic order is left out", "terminating_element": null, "segregated_element": null, "method": "Periodic cells of alternating semiconductor and contact, each with two interfaces and its own orientation of the contact, which takes the strain. The learned potential PET-MAD chose each cell's endings and arrangement. Our DFT code then relaxed all but the semiconductor's middle in r²SCAN (PAW, 480 eV). A barrier joins r²SCAN's Fermi level to the bulk's HSE06 band edges through the electrostatic potential in that middle, with spin–orbit coupling in the valence edge. It and the interface energy are means of the cell's two interfaces. The interface energy is against the bulk semiconductor and the strained contact, whose strain energy is the learned potential's, at the chemical potentials given, and against the pure element for any added atoms. A relaxation has settled once its forces are under 0.12 eV/Å and the next step promises under 0.03 eV, or once they are under 0.35 eV/Å and two steps have gained under 0.03 eV.", "check_against_measurements": {"summary": "This method failed its comparison with measurements on such contacts. Against 47 published barriers of cleanly laid contacts on III–V crystals, nearly all pure metals and two on an antimony-covered face, it was 0.30 eV off (root mean square), and 0.19 eV too low on average. The difference between two contacts on one crystal was 0.22 eV off, which is worse than the 0.17 eV of predicting none, though the difference between two semiconductors under one metal did beat that. These compounds, the ordered alloys and interface energies are unchecked. So these values are this method's, and aren't known to be a real contact's.", "properties": {}}, "notes": ["a negative interface energy may mean that the two crystals gain by reacting, or may come from a free chemical potential's being put in the middle of its range. The barrier is that of the arrangements found, and another search could give a different one", "every interface is clean and at 0 K; the search lets the outer 3 to 4 Å of each crystal mix, which for a reactive metal can take up most or all of the contact, as that may be only 11 Å thick", "the search is short and can miss the lowest arrangement, and the barriers have no image lowering or band bending", "the k-mesh is shifted to leave out the zone's centre, so states at a band's very edge aren't sampled; a negative barrier means that the Fermi level lies in the band, and its size is rough", "VASP supplied the band edges' small steps from the k-mesh to the true extrema, and the spin–orbit shift"], "caution": "Some of these results are doubtful; see the notes after them.", "electron_barrier_eV": 0.31, "hole_barrier_eV": 1.03, "hse06_band_gap_eV": 1.34, "interface_energy_J_per_m2": -0.32, "values_are": "means over the cells", "cells_without_a_result": 0, "barrier_standard_error_eV": 0.14, "barrier_standard_error_is": "from the 0.14 eV by which such a contact's cells usually scatter", "chemical_potentials_against_the_elements_eV": {"In": -0.38, "P": -0.38, "Ti": -0.35, "Ga": -0.69}, "cells": [{"contact_face": "(10-11)", "contact_strains_percent": [-1.6, -2.3], "area_angstrom2": 87.1, "formula": "Ga24In40P47Ti57", "electron_barrier_eV": 0.31, "hole_barrier_eV": 1.03, "interface_energy_J_per_m2": -0.32, "k_mesh": [4, 4, 1], "largest_force_eV_per_angstrom": 0.096, "relaxation_settled": true, "thickest_mixed_layer_angstrom": 0.0, "contact_atoms": 81, "contact_atoms_over_3.6_angstrom_from_the_semiconductors": 51, "structure_from_the_learned_potential": {"lattice_angstrom": [[4.174, 8.349, 0.0], [-8.349, 4.174, 0.0], [-2.371, -2.25, 39.388]], "species": ["Ti", "Ti", "Ti", "Ga", "Ga", "Ga", "Ti", "Ti", "Ti", "Ga", "Ga", "Ga", "Ti", "Ti", "Ti", "Ti", "Ti", "Ti", "Ti", "Ti", "Ti", "P", "P", "P", "P", "P", "P", "In", "In", "In", "In", "In", "P", "P", "P", "P", "P", "In", "In", "In", "In", "In", "P", "P", "P", "P", "P", "In", "In", "In", "In", "In", "P", "P", "P", "P", "P", "In", "In", "In", "In", "In", "P", "P", "P", "P", "P", "In", "In", "In", "In", "In", "P", "P", "P", "P", "P", "In", "In", "In", "In", "In", "P", "P", "P", "P", "P", "In", "In", "In", "In", "In", "P", "P", "P", "P", "P", "In", "In", "In", "In", "In", "P", "P", "P", "P", "P", "P", "Ti", "Ti", "Ti", "Ti", "Ti", "Ti", "Ti", "Ti", "Ti", "Ga", "Ga", "Ga", "Ti", "Ti", "Ti", "Ga", "Ga", "Ga", "Ti", "Ti", "Ti", "Ti", "Ti", "Ti", "Ti", "Ti", "Ti", "Ga", "Ga", "Ga", "Ti", "Ti", "Ti", "Ga", "Ga", "Ga", "Ti", "Ti", "Ti", "Ti", "Ti", "Ti", "Ti", "Ti", "Ti", "Ga", "Ga", "Ga", "Ti", "Ti", "Ti", "Ga", "Ga", "Ga", "Ti", "Ti", "Ti", "Ti", "Ti", "Ti"], "cartesian_positions_angstrom": [[-5.91, 8.798, -16.251], [1.044, 8.827, -16.232], [-4.485, 4.602, -16.202], [-4.494, 2.317, -15.015], [1.132, 6.526, -15.006], [-5.822, 6.49, -14.995], [-6.884, 3.798, -14.899], [0.066, 3.83, -14.869], [-1.34, 8.007, -14.84], [-1.025, 1.127, -14.805], [-3.824, 9.409, -14.76], [-2.418, 5.352, -14.628], [2.117, 4.507, -13.336], [3.356, 7.211, -13.332], [-2.139, 3.094, -13.279], [0.72, 8.77, -13.251], [-4.802, 4.554, -13.211], [-3.616, 7.181, -13.097], [0.813, 1.759, -13.021], [-0.417, 5.953, -12.959], [-2.061, 10.06, -12.885], [-7.0, 3.818, -12.368], [-1.361, 0.978, -12.269], [-1.373, 7.921, -12.27], [0.008, 3.813, -12.237], [-4.297, 9.33, -12.137], [-4.115, 2.571, -11.912], [1.67, 6.225, -10.699], [-5.716, 6.328, -10.655], [-2.634, 6.226, -10.425], [-2.017, 10.445, -10.064], [-2.384, 2.059, -10.025], [-6.205, 8.377, -9.048], [2.036, 8.17, -8.885], [-2.065, 4.255, -8.832], [-6.197, 4.335, -8.865], [-2.105, 8.231, -8.78], [-0.01, 8.268, -7.324], [-4.169, 4.2, -7.318], [-4.233, 8.4, -7.392], [0.014, 0.025, -7.43], [0.111, 4.148, -7.469], [-4.169, 2.061, -5.913], [-4.18, 6.309, -5.895], [-4.177, 10.477, -5.919], [-0.004, 2.098, -5.938], [0.012, 6.178, -5.897], [2.087, 6.262, -4.428], [-2.087, 2.087, -4.428], [-2.087, 6.262, -4.428], [-2.087, 10.436, -4.428], [-6.262, 6.262, -4.428], [2.087, 8.349, -2.952], [-2.087, 4.174, -2.952], [-2.087, 8.349, -2.952], [-6.262, 4.174, -2.952], [2.087, 4.174, -2.952], [-4.174, 8.349, -1.476], [0.0, 0.0, -1.476], [0.0, 4.174, -1.476], [0.0, 8.349, -1.476], [-4.174, 4.174, -1.476], [-4.174, 10.436, 0.0], [0.0, 2.087, 0.0], [0.0, 6.262, 0.0], [-4.174, 2.087, 0.0], [-4.174, 6.262, 0.0], [-2.087, 6.262, 1.476], [-2.087, 10.436, 1.476], [-6.262, 6.262, 1.476], [2.087, 6.262, 1.476], [-2.087, 2.087, 1.476], [-2.087, 8.349, 2.952], [-6.262, 4.174, 2.952], [2.087, 4.174, 2.952], [2.087, 8.349, 2.952], [-2.087, 4.174, 2.952], [0.0, 4.174, 4.428], [0.0, 8.349, 4.428], [-4.174, 4.174, 4.428], [-4.174, 8.349, 4.428], [0.0, 0.0, 4.428], [0.027, 6.27, 5.897], [-4.144, 2.086, 5.948], [-4.194, 6.262, 5.927], [-4.143, 10.433, 5.912], [-0.067, 2.078, 5.891], [-6.34, 6.325, 7.328], [2.121, 6.296, 7.376], [-2.079, 1.986, 7.469], [-2.065, 6.277, 7.347], [-2.068, 10.408, 7.402], [1.914, 4.216, 8.825], [-6.383, 4.239, 8.826], [-1.983, 4.162, 8.855], [-1.953, 8.318, 8.896], [2.198, 8.27, 9.022], [-4.187, 4.243, 10.051], [-4.232, 8.193, 10.092], [0.14, 7.808, 10.586], [-0.09, 4.64, 10.59], [-8.224, 4.191, 10.683], [-6.512, 7.108, 12.11], [-5.015, 3.002, 12.145], [-3.399, 5.82, 12.176], [-5.076, 9.994, 12.201], [-2.049, 1.66, 12.278], [-2.123, 8.613, 12.304], [-4.314, 7.866, 12.904], [-2.882, 3.695, 13.003], [2.602, 7.868, 13.054], [-1.23, 6.532, 13.096], [-2.878, 10.724, 13.17], [-5.675, 5.095, 13.23], [-0.067, 9.285, 13.248], [1.212, 5.038, 13.243], [0.012, 2.315, 13.421], [-1.07, 4.369, 14.72], [-8.021, 4.255, 14.745], [-2.444, 8.461, 14.741], [-3.565, 5.781, 14.806], [-4.98, 9.949, 14.827], [-2.192, 1.625, 14.887], [0.901, 7.277, 14.981], [-6.002, 7.282, 15.019], [-4.624, 3.136, 15.057], [-5.956, 5.006, 16.237], [1.02, 4.968, 16.237], [-0.374, 9.192, 16.264], [-0.089, 2.309, 16.459], [-1.487, 6.498, 16.448], [-2.877, 10.64, 16.441], [2.966, 7.958, 16.73], [-2.573, 3.819, 16.732], [-3.979, 7.964, 16.706], [-2.532, 1.504, 17.857], [-3.934, 5.671, 17.856], [-5.319, 9.832, 17.85], [-4.997, 3.0, 18.084], [-6.386, 7.163, 18.088], [0.566, 7.17, 18.061], [-7.445, 4.494, 18.322], [-0.478, 4.505, 18.324], [-1.878, 8.674, 18.323], [-0.476, 2.182, 19.451], [-1.866, 6.359, 19.447], [-3.26, 10.53, 19.447], [-2.934, 3.687, 19.699], [-4.331, 7.853, 19.69], [2.629, 7.854, 19.692], [0.167, 9.356, 19.941], [-5.4, 5.171, 19.949], [1.563, 5.183, 19.947], [-5.391, 2.858, 21.079], [-6.783, 7.031, 21.06], [0.175, 7.042, 21.066], [-7.83, 4.359, 21.331], [-0.88, 4.379, 21.322], [-2.275, 8.546, 21.32], [-1.951, 1.709, 21.535], [-3.33, 5.864, 21.534], [-4.713, 10.038, 21.541], [-3.306, 3.57, 22.685], [-4.693, 7.72, 22.647], [2.29, 7.747, 22.634], [-5.782, 5.031, 22.953], [1.177, 5.04, 22.932], [-0.222, 9.243, 22.961]]}, "structure_relaxed_in_r2scan": {"lattice_angstrom": [[4.174, 8.349, 0.0], [-8.349, 4.174, 0.0], [-2.341, -2.241, 39.366]], "species": ["Ti", "Ti", "Ti", "Ga", "Ga", "Ga", "Ti", "Ti", "Ti", "Ga", "Ga", "Ga", "Ti", "Ti", "Ti", "Ti", "Ti", "Ti", "Ti", "Ti", "Ti", "P", "P", "P", "P", "P", "P", "In", "In", "In", "In", "In", "P", "P", "P", "P", "P", "In", "In", "In", "In", "In", "P", "P", "P", "P", "P", "In", "In", "In", "In", "In", "P", "P", "P", "P", "P", "In", "In", "In", "In", "In", "P", "P", "P", "P", "P", "In", "In", "In", "In", "In", "P", "P", "P", "P", "P", "In", "In", "In", "In", "In", "P", "P", "P", "P", "P", "In", "In", "In", "In", "In", "P", "P", "P", "P", "P", "In", "In", "In", "In", "In", "P", "P", "P", "P", "P", "P", "Ti", "Ti", "Ti", "Ti", "Ti", "Ti", "Ti", "Ti", "Ti", "Ga", "Ga", "Ga", "Ti", "Ti", "Ti", "Ga", "Ga", "Ga", "Ti", "Ti", "Ti", "Ti", "Ti", "Ti", "Ti", "Ti", "Ti", "Ga", "Ga", "Ga", "Ti", "Ti", "Ti", "Ga", "Ga", "Ga", "Ti", "Ti", "Ti", "Ti", "Ti", "Ti", "Ti", "Ti", "Ti", "Ga", "Ga", "Ga", "Ti", "Ti", "Ti", "Ga", "Ga", "Ga", "Ti", "Ti", "Ti", "Ti", "Ti", "Ti"], "cartesian_positions_angstrom": [[-5.915, 8.802, -16.257], [1.034, 8.814, -16.231], [-4.488, 4.606, -16.219], [-4.47, 2.325, -15.006], [1.14, 6.532, -15.004], [-5.8, 6.508, -14.992], [-6.882, 3.816, -14.918], [0.081, 3.833, -14.861], [-1.338, 7.992, -14.84], [-1.024, 1.116, -14.787], [-3.802, 9.41, -14.758], [-2.429, 5.346, -14.604], [2.129, 4.546, -13.362], [3.41, 7.198, -13.321], [-2.075, 3.099, -13.27], [0.731, 8.755, -13.257], [-4.762, 4.587, -13.234], [-3.591, 7.225, -13.089], [0.844, 1.782, -13.026], [-0.428, 5.946, -12.985], [-2.025, 10.072, -12.883], [-6.942, 3.841, -12.35], [-1.353, 0.95, -12.264], [-1.351, 7.938, -12.233], [0.044, 3.823, -12.177], [-4.31, 9.333, -12.034], [-4.081, 2.582, -11.977], [1.749, 6.23, -10.697], [-5.698, 6.329, -10.65], [-2.628, 6.249, -10.407], [-2.049, 10.42, -10.081], [-2.353, 2.07, -10.062], [-6.23, 8.362, -9.041], [2.018, 8.186, -8.884], [-2.081, 4.256, -8.837], [-6.215, 4.32, -8.875], [-2.115, 8.245, -8.756], [-0.015, 8.265, -7.319], [-4.184, 4.192, -7.33], [-4.249, 8.397, -7.39], [0.007, 0.017, -7.436], [0.095, 4.14, -7.465], [-4.171, 2.063, -5.907], [-4.186, 6.3, -5.892], [-4.181, 10.472, -5.911], [-0.01, 2.089, -5.93], [0.01, 6.177, -5.889], [2.087, 6.262, -4.428], [-2.087, 2.087, -4.428], [-2.087, 6.262, -4.428], [-2.087, 10.436, -4.428], [-6.262, 6.262, -4.428], [2.087, 8.349, -2.952], [-2.087, 4.174, -2.952], [-2.087, 8.349, -2.952], [-6.262, 4.174, -2.952], [2.087, 4.174, -2.952], [-4.174, 8.349, -1.476], [0.0, 0.0, -1.476], [0.0, 4.174, -1.476], [0.0, 8.349, -1.476], [-4.174, 4.174, -1.476], [-4.174, 10.436, 0.0], [0.0, 2.087, 0.0], [0.0, 6.262, 0.0], [-4.174, 2.087, 0.0], [-4.174, 6.262, 0.0], [-2.087, 6.262, 1.476], [-2.087, 10.436, 1.476], [-6.262, 6.262, 1.476], [2.087, 6.262, 1.476], [-2.087, 2.087, 1.476], [-2.087, 8.349, 2.952], [-6.262, 4.174, 2.952], [2.087, 4.174, 2.952], [2.087, 8.349, 2.952], [-2.087, 4.174, 2.952], [0.0, 4.174, 4.428], [0.0, 8.349, 4.428], [-4.174, 4.174, 4.428], [-4.174, 8.349, 4.428], [0.0, 0.0, 4.428], [0.024, 6.272, 5.897], [-4.151, 2.089, 5.937], [-4.195, 6.262, 5.921], [-4.148, 10.438, 5.905], [-0.063, 2.077, 5.886], [-6.341, 6.335, 7.338], [2.122, 6.305, 7.384], [-2.084, 1.982, 7.468], [-2.07, 6.275, 7.361], [-2.073, 10.422, 7.409], [1.906, 4.225, 8.824], [-6.36, 4.258, 8.844], [-1.965, 4.147, 8.856], [-1.964, 8.331, 8.89], [2.193, 8.278, 9.028], [-4.16, 4.205, 10.061], [-4.236, 8.216, 10.083], [0.134, 7.789, 10.58], [-0.089, 4.687, 10.603], [-8.209, 4.188, 10.698], [-6.545, 7.113, 12.062], [-5.051, 2.985, 12.143], [-3.417, 5.805, 12.144], [-5.091, 10.003, 12.187], [-2.076, 1.657, 12.246], [-2.114, 8.577, 12.334], [-4.345, 7.856, 12.89], [-2.894, 3.686, 13.019], [2.592, 7.875, 13.07], [-1.26, 6.471, 13.097], [-2.883, 10.674, 13.223], [-5.682, 5.107, 13.225], [-0.07, 9.277, 13.256], [1.21, 5.059, 13.26], [-0.029, 2.309, 13.406], [-1.07, 4.351, 14.719], [-8.018, 4.261, 14.727], [-2.44, 8.431, 14.736], [-3.58, 5.768, 14.829], [-4.99, 9.958, 14.857], [-2.171, 1.614, 14.895], [0.877, 7.272, 14.974], [-6.009, 7.293, 15.019], [-4.638, 3.116, 15.044], [-5.961, 5.001, 16.216], [1.01, 4.984, 16.247], [-0.373, 9.179, 16.274], [-0.081, 2.319, 16.436], [-1.486, 6.487, 16.459], [-2.87, 10.63, 16.41], [2.973, 7.963, 16.731], [-2.572, 3.821, 16.72], [-3.963, 7.962, 16.71], [-2.528, 1.508, 17.84], [-3.941, 5.665, 17.837], [-5.318, 9.834, 17.833], [-4.996, 2.99, 18.077], [-6.392, 7.166, 18.076], [0.562, 7.175, 18.069], [-7.438, 4.497, 18.317], [-0.471, 4.5, 18.338], [-1.875, 8.674, 18.333], [-0.478, 2.177, 19.441], [-1.866, 6.355, 19.434], [-3.261, 10.536, 19.434], [-2.926, 3.689, 19.696], [-4.314, 7.852, 19.685], [2.638, 7.862, 19.693], [0.197, 9.361, 19.935], [-5.383, 5.18, 19.933], [1.589, 5.191, 19.939], [-5.374, 2.864, 21.049], [-6.767, 7.038, 21.034], [0.192, 7.043, 21.05], [-7.816, 4.371, 21.306], [-0.86, 4.381, 21.291], [-2.25, 8.55, 21.294], [-1.939, 1.718, 21.54], [-3.313, 5.863, 21.531], [-4.695, 10.043, 21.535], [-3.297, 3.577, 22.676], [-4.668, 7.722, 22.627], [2.309, 7.752, 22.621], [-5.759, 5.027, 22.943], [1.208, 5.033, 22.939], [-0.2, 9.257, 22.978]]}}], "notes_on_the_results": {"notes": ["in cell 1 the two interfaces together are rich in the semiconductor's anions, as the search could choose among a face's endings and add atoms; a real contact with fewer to draw on could have another barrier", "the chemical potentials given are in the middle of the range that the two crystals allow; the search could add or remove atoms at those, as if from a reservoir, and the interface energy includes what that gained; had the two crystals been their only source, with pure elements left over, the same cells would give about 0.2 J/m², or less if those elements reacted in turn"]}, "run_times": ["structure search with the learned potential PET-MAD (168 atoms): 634 s on 16 vCPUs (AMD EPYC).", "r²SCAN relaxation in our DFT code (168 atoms): 231 s on 16 vCPUs (AMD EPYC).", "r²SCAN single point in our DFT code (168 atoms): 424 s on 60 vCPUs (AMD EPYC)."]}